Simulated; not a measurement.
{"formula": "Li3Ni(AsO4)(CO3)", "space_group": "P2_1/m", "property": "relaxed structure and formation energy", "method": {"name": "r²SCAN+U (U = 2.4 eV on Ni)", "program": "dft", "known_error": "On oxides and halides with a U in our tests, it missed measured formation enthalpies by 0.03 eV per atom and volumes by 1% on average. Its competing phases and elements may have used any of our builds. Put on one zero, their energies agreed within 0.13 meV per atom in nine of ten, but about one magnetic run in fifty ended in another state."}, "notes": ["A learned potential took the relaxation's first steps, and DFT finished it. No distortion of lower symmetry was looked for, except any that an order of spins or orbitals brings, so the crystal may be unstable against one.", "The hull is built from a list of measured and predicted phases of these elements, in the same method. Most of those were relaxed by a learned potential and then loosely by DFT, which in a few left the potential's cell as it was.", "The energies of the metals with a U, and of O₂, F₂ and Cl₂, each have a shift that is fitted to measured formation enthalpies.", "A label such as Li1 counts that element's sites, in the structure's order.", "Its gap is called direct or indirect in the zone of the magnetic cell, which is twice as large as the crystal's primitive cell and folds its bands.", "In our tests on oxides of divalent Mn or Ni, the gap in r²SCAN with a U was mostly too narrow, by up to 1.8 eV.", "r²SCAN+U can choose the wrong magnetic order, or give one to a crystal that really has none."], "values": {"formation_energy_eV_per_atom": -1.848, "energy_above_hull_meV_per_atom": 61, "band_gap_eV": 4.27, "gap_is_direct": false, "least_direct_gap_eV": 4.3, "density_g_per_cm3": 3.42, "volume_Å3_per_atom": 10.41, "magnetic_order": "antiferromagnetic", "kind_of_order_is_decided_in_this_method": true, "net_moment_μB_per_formula_unit": 0.0, "dimensions_of_bonding": 3, "is_polar": false, "nearest_neighbours_Å": {"C–O": 1.28, "As–O": 1.67, "Li–O": 1.9, "Ni–O": 1.99}, "neighbours": {"Li1": "5 O (4 at 1.90 to 2.11 and 1 at 2.65 Å) [1 more O at 2.97 Å]", "Li2": "5 O at 2.08 to 2.27 Å", "Ni": "6 O at 1.99 to 2.19 Å [NiO₆ octahedron, angles 61 to 113°]", "C": "3 O (1 at 1.28 and 2 at 1.29 Å)", "As": "4 O (1 at 1.67, 2 at 1.69 and 1 at 1.70 Å) [AsO₄ tetrahedron, angles 97 to 116°]", "O1, O3 and O6": "1 As at 1.67 to 1.70 Å, 1 Ni at 1.99 to 2.09 Å and 2 Li at 2.08 to 2.26 Å", "O2": "1 C at 1.29 Å, 1 Ni at 2.13 Å and 3 Li (2 at 2.27 and 1 at 2.65 Å)", "O4": "1 C at 1.29 Å and 3 Li (1 at 2.01 and 2 at 2.08 Å)", "O5": "1 C at 1.28 Å, 1 Li at 1.90 Å and 1 Ni at 2.19 Å"}, "shortest_distances_of_other_pairs_Å": {"Li–As": 2.66, "Li–C": 2.68, "Li–Ni": 2.87, "Li–Li": 3.06}, "lowest_mixture_of_other_formulas": [{"formula": "Li3AsO4", "space_group": "Pmn2_1", "share_of_atoms": 0.615, "formation_energy_eV_per_atom": -2.161, "structure_is_from": "the Materials Project"}, {"formula": "NiCO3", "space_group": "R-3c", "share_of_atoms": 0.385, "formation_energy_eV_per_atom": -1.506, "structure_is_from": "the Materials Project"}], "energy_above_that_mixture_meV_per_atom": 61}, "structure": {"cell": {"a": 4.981, "b": 6.474, "c": 8.424, "beta": 94.97}, "sites": [["Li", "2e", 0.2136, 0.25, 0.0989], ["Li", "4f", 0.2524, 0.514, 0.7338], ["Ni", "2e", 0.7923, 0.25, 0.6783], ["C", "2e", 0.6833, 0.25, 0.9656], ["As", "2e", 0.278, 0.25, 0.4156], ["O", "2e", 0.166, 0.25, 0.5974], ["O", "2e", 0.4991, 0.25, 0.8479], ["O", "2e", 0.62, 0.25, 0.4429], ["O", "2e", 0.6183, 0.25, 0.1099], ["O", "2e", 0.93, 0.25, 0.9325], ["O", "4f", 0.1656, 0.0543, 0.2943]], "relaxed_in": "r²SCAN+U (U = 2.4 eV on Ni)", "before_relaxation": {"source": "a calculated one from the Materials Project", "space_group": "P2_1/m", "cell": {"a": 5.077, "b": 6.57, "c": 8.508, "beta": 94.68}, "sites": [["Li", "2e", 0.2213, 0.25, 0.097], ["Li", "4f", 0.248, 0.5189, 0.7317], ["Ni", "2e", 0.7927, 0.25, 0.6791], ["C", "2e", 0.6893, 0.25, 0.9669], ["As", "2e", 0.2793, 0.25, 0.4169], ["O", "2e", 0.1666, 0.25, 0.6007], ["O", "2e", 0.5053, 0.25, 0.8507], ["O", "2e", 0.6213, 0.25, 0.4442], ["O", "2e", 0.626, 0.25, 0.1118], ["O", "2e", 0.9334, 0.25, 0.9324], ["O", "4f", 0.167, 0.0539, 0.2945]]}}, "notes_on_the_results": {"notes": ["Through its 5 O, Li1 shares edges with 1 C and 1 As, and corners with 6 Li (Li–O–Li 92 to 106°), 4 Ni and 1 C. Through its 5 O, Li2 shares edges with 2 Li and 1 Ni, and corners with 3 Li (Li–O–Li 92 to 106°), 2 Ni, 2 C and 3 As. Through its 6 O, Ni shares edges with 2 Li and 1 C, and corners with 8 Li and 4 As. Through its 3 O, C shares edges with 1 Li and 1 Ni, and corners with 5 Li. Through its 4 O, As shares an edge with 1 Li, and corners with 6 Li and 4 Ni.", "The formation energy is relative to bcc Li, Ni's fitted energy, graphite, black As (not its usual form) and O₂'s fitted energy.", "No other structure of this formula was found to lie lower.", "Occupations of the d shells' natural orbitals, out of 1 for each spin, with U = 2.4 eV on Ni: Ni, majority 1.00 × 4, 0.99 and minority 1.00 × 2, 0.99, 0.15, 0.13."]}, "run_times": {"relaxation_and_ground_state": ["The learned potential PET-OMat, first guess at the structure, which DFT may not use (26 atoms): 7 s on 4 vCPUs (Intel Xeon).", "r²SCAN+U single point, 4 runs (26 atoms, 36 k-points): from 6 s (light settings) to 14 s (spin-polarised, light settings) on 4 vCPUs (AMD EPYC), summing to 43 s.", "r²SCAN+U single point, 14 runs (spin-polarised): from 6 s (26 atoms, 40 k-points, light settings) to 73 s (26 atoms, 144 k-points) on 16 vCPUs, summing to 4.6 min.", "r²SCAN+U relaxation (26 atoms, 36 k-points, spin-polarised, 7 steps): 16 s on 16 vCPUs (Intel Xeon).", "r²SCAN+U single point with band energies, 2 runs (52 atoms, 72 k-points, spin-polarised): 68 s (bands at 37 k-points) and 71 s (bands at 78 k-points) on 16 vCPUs (Intel Xeon).", "Together these used 2.0 vCPU-hours."]}}